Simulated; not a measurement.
{"formula": "Cu4In3Sn", "space_group": "Pmm2", "property": "orbital make-up of the electronic states", "method": {"name": "r²SCAN, with Löwdin's projections of the states", "program": "our DFT code", "known_error": "In our tests on 61 crystals, our DFT code and VASP agreed within 0.05 eV on a centre and 1 point on a share nine times in ten, but another choice of orbitals often changes a share by 10 to 60% of itself, and typically moves a centre by 0.1 eV, or by 0.3 for an early metal's d and 0.7 for a metal's p."}, "notes": ["Our DFT code projects the states on free atoms' orbitals, made orthogonal by Löwdin's method, and our own script averages over energy, so counts and shares are approximate.", "A shell's centre is the mean energy of the middle 80% of its filled states, over all its element's atoms, and its marks are the means around their 10% and 90% points. Its count includes its share of the bonds, so a formally empty shell has one too.", "Energies are from the Fermi level, and states are counted down to −12 eV, or −17 for In 5s, In 5p, Sn 5s and Sn 5p. A shell may have gaps between its marks, so its centre is a mean and needn't be a level. Weight in a distant band can pull a mark far out, and the centre too.", "Densities of states are of both spins, and are converged to about 5%, except beside narrow peaks and in dips. Those at the Fermi level are averaged over about 0.1 eV, so beside a steep edge they take in its tail.", "The rest of the states lies in shells that aren't named, such as most elements' outer s, or in no orbital, as between the atoms. Most metals' empty p shells aren't projected on, so their neighbours' counts and shares take in part of that weight.", "These states are calculated without spin–orbit coupling, which would split In 5p and Sn 5p.", "The remaining notes are on the crystal's structure and ground state.", "r²SCAN puts grey tin, the reference for Sn, about 0.1 eV per atom too far below white tin, the metal (against the real difference in Mehl et al., arXiv:2010.07168). So a metal's formation energy can be about 0.1 eV too high for each Sn atom, as our fit to measured intermetallics also finds, with a wide scatter. That changes its energy above the hull only where elemental Sn is a competing phase."], "values": {"filled_shells": {"Cu 3d": {"electrons_per_atom": 9.7, "centre_eV": -3.37, "lower_mark_eV": -4.3, "upper_mark_eV": -2.5}, "In 5s": {"electrons_per_atom": 1.3, "centre_eV": -5.23, "lower_mark_eV": -8.7, "upper_mark_eV": -1.0}, "In 5p": {"electrons_per_atom": 2.2, "centre_eV": -3.65, "lower_mark_eV": -8.0, "upper_mark_eV": -0.6}, "Sn 5s": {"electrons_per_atom": 1.6, "centre_eV": -7.01, "lower_mark_eV": -10.1, "upper_mark_eV": -1.5}, "Sn 5p": {"electrons_per_atom": 2.8, "centre_eV": -3.55, "lower_mark_eV": -7.4, "upper_mark_eV": -0.7}}, "states_at_the_fermi_level_per_eV_per_atom": 0.3, "mean_states_per_eV_per_atom_in_ranges_from_the_fermi_level": {"−1.5 to 0 eV": 0.38, "−0.3 to 0 eV": 0.32, "0 to 0.3 eV": 0.3, "0 to 1.5 eV": 0.29}, "shares_at_the_fermi_level_percent": {"In 5p": 39, "Sn 5p": 16, "In 5s": 14, "Cu 3d": 13, "Sn 5s": 3, "the rest": 15}, "states_at_the_fermi_level_per_eV_per_atom_of_its_element": {"Cu 3d": 0.078, "In 5s": 0.11, "In 5p": 0.31, "Sn 5s": 0.081, "Sn 5p": 0.39}}, "structure": {"cell": {"a": 3.547, "b": 4.101, "c": 9.711}, "sites": [["Cu", "1a", 0, 0, 0], ["Cu", "1b", 0, 0.5, 0.1492], ["Cu", "1c", 0.5, 0, 0.5029], ["Cu", "1d", 0.5, 0.5, 0.652], ["In", "1a", 0, 0, 0.7204], ["In", "1b", 0, 0.5, 0.4283], ["In", "1c", 0.5, 0, 0.2259], ["Sn", "1d", 0.5, 0.5, 0.9301]], "relaxed_in": "r²SCAN", "starting_structure": "a guess, made by putting other elements into another crystal's structure, and relaxing or resizing it with learned potentials"}, "ground_state": {"method": "r²SCAN", "program": "our DFT code", "energy_above_hull_meV_per_atom": 77, "magnetic_order": "none"}, "notes_on_the_results": {"notes": ["Within 1.5 eV of the Fermi level the density of states, per eV and atom and averaged over about 0.1 eV, is highest (0.44) at −1.35 eV. Within 1.5 eV of the Fermi level it is lowest (0.26) at +0.75 eV."]}, "run_times": {"this_property": ["Our DFT code, r²SCAN single point with density of states (8 atoms, 360 k-points, 2,128-point k-mesh for the density of states): 44 s on 16 vCPUs (AMD EPYC)."]}}